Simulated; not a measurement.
{"material": "amorphous Al₂₅Zn₉Te₆₆ oxide", "family": "optical oxide films and glasses", "design": {"base": "Te", "second": "Zn", "second_percent": 9, "third": "Al", "third_percent": 25, "fourth": null, "fourth_percent": 0}, "nominal_atomic_percent": {"Al": 8.98, "O": 64.09, "Te": 23.7, "Zn": 3.23}, "method": "One cell of this glass, which learned potentials quenched from the melt and DFT then relaxed. One cell's values scatter about the glass's. Springs kept the hot anions from pairing. So fast a quench leaves more disorder than a real glass has, and the composition may really crystallise or unmix. VASP then calculated the cells in r²SCAN+rVV10 at one k-point, without spin. A cell counts as relaxed if no force is over 0.15 eV/Å. A learned potential proposes how the ions follow a strain or a field, and directions in which it slides are pinned. That can leave one cell's modulus a fifth too high. The moduli are Voigt's averages, an upper bound. Neighbours are counted within 1.32 times the cation's usual distance to its three nearest anions, and their means are over the cations. The mean bond length averages each kind of bond's median. The formation energy is from the elements' crystals and molecules, whose runs had their own cutoff and k-meshes, with no correction. The electrons' responses are plain r²SCAN's. The spectrum is of independent electrons on a finer mesh, with the empty bands raised by HSE06's shift. Tauc's line is fitted where α is 30,000 to 200,000 per cm, and no gap is given where it ends well below the cells' lowest transitions. The index is at 633 nm, from ε∞ in a finite field, with that spectrum's dispersion.", "check_against_measurements": {"summary": "Against measurements on dense films and bulk glasses of oxides and oxynitrides, this method's mean error, and its root-mean-square error in a change, were: density 1% low and 5% (45 cases); Young's modulus 18% low and 21% (29 cases); index 1% high and 3% (34 cases); dielectric constant κ 3% low and 37% (76 cases); Tauc gap 13% low and 23% (31 cases, and 1 with no value). Over amorphous materials of all sorts, they were 1% high and 2% for 50 bond lengths, and 1% high and 13% for 53 coordination numbers. No formation energy or thermal conductivity was compared.", "properties": {"density": {"bar": "met", "least_change_taken_as_resolved": "12%"}, "Young's modulus": {"bar": "missed, with an error in a change of 21% (23% among films), against a bar of 11% and 64% for predicting no change", "least_change_taken_as_resolved": "26%"}, "refractive index": {"bar": "missed, with an error in a change of 4.1% among films, against a bar of 3.5% and 19% for predicting no change", "least_change_taken_as_resolved": "7%"}, "dielectric constant κ": {"bar": "missed, with an error in a change of 37% (45% among films), against a bar of 15% and 90% for predicting no change", "least_change_taken_as_resolved": "57%"}, "Tauc gap": {"bar": "missed, with an error in a change of 23%, against a bar of 9% and 39% for predicting no change", "least_change_taken_as_resolved": "26%"}, "mean bond length": {"bar": "missed, with an error in a change of 2.7% among films, against a bar of 2% and 22% for predicting no change", "least_change_taken_as_resolved": "4%"}, "mean coordination number": {"bar": "missed, with an error in a change of 13% (15% among films), against a bar of 10% and 69% for predicting no change", "least_change_taken_as_resolved": "17%"}}}, "atoms_in_the_cell": {"Al": 10, "O": 66, "Te": 24, "Zn": 3}, "density_g_per_cm3": 4.937, "youngs_modulus_gpa": 52.016, "mean_coordination": 4.135, "mean_bond_length_angstrom": 1.894, "formation_energy_ev_per_atom": -1.641, "bulk_modulus_gpa": 35.612, "shear_modulus_gpa": 20.698, "failures": [], "structure_from_the_learned_potential": {"cubic_cell_side_angstrom": 11.4, "positions_angstrom": {"Al": [[3.161, 8.495, 10.91], [2.907, 1.188, 2.582], [5.768, 6.569, 10.289], [8.717, 6.869, 11.16], [0.549, 1.695, 0.757], [10.097, 3.983, 11.349], [1.558, 10.924, 4.636], [5.41, 8.701, 8.524], [5.728, 4.884, 5.576], [5.765, 2.735, 3.581]], "O": [[2.117, 7.175, 10.218], [4.685, 8.04, 10.012], [4.058, 1.253, 9.638], [1.452, 1.887, 10.602], [10.071, 3.456, 9.662], [8.533, 10.894, 5.286], [3.235, 10.122, 10.116], [4.222, 5.852, 5.84], [1.967, 3.997, 4.289], [9.659, 1.07, 3.199], [3.808, 7.699, 1.119], [6.836, 0.001, 1.739], [6.693, 7.52, 8.752], [10.217, 7.231, 3.609], [4.424, 5.688, 9.013], [9.163, 10.834, 0.669], [5.291, 7.976, 4.117], [1.679, 6.933, 3.041], [8.954, 2.33, 5.678], [1.66, 2.308, 1.987], [2.775, 7.596, 7.505], [6.781, 3.957, 4.459], [2.293, 1.398, 4.498], [10.883, 4.308, 5.111], [9.213, 3.862, 3.205], [0.067, 4.928, 2.464], [10.499, 2.614, 0.968], [6.719, 1.269, 4.369], [8.713, 0.146, 7.858], [11.314, 0.099, 4.971], [7.459, 6.38, 2.984], [6.925, 0.529, 10.538], [2.188, 10.976, 2.939], [6.332, 4.254, 7.087], [6.916, 2.553, 2.143], [1.973, 9.2, 0.787], [0.217, 0.012, 0.912], [4.508, 10.156, 1.858], [3.56, 1.09, 0.824], [4.629, 1.275, 3.137], [0.764, 9.177, 4.342], [10.981, 11.264, 9.584], [8.236, 2.968, 11.338], [4.933, 3.949, 2.213], [4.542, 3.374, 4.927], [9.252, 9.471, 9.719], [6.749, 5.033, 9.724], [4.936, 5.584, 0.246], [9.248, 8.281, 0.711], [2.929, 10.304, 5.591], [9.397, 5.481, 0.613], [5.635, 10.403, 8.829], [2.583, 5.083, 1.225], [0.405, 2.752, 7.668], [4.127, 1.315, 6.566], [8.862, 8.473, 7.215], [0.42, 4.689, 11.145], [5.511, 2.881, 11.077], [9.281, 6.652, 9.484], [7.369, 2.492, 8.626], [6.804, 6.367, 5.655], [9.422, 4.544, 7.291], [7.511, 9.157, 2.687], [7.04, 7.172, 11.36], [5.103, 8.625, 6.788], [1.601, 0.358, 7.416]], "Te": [[8.231, 6.774, 7.904], [7.237, 7.678, 4.302], [10.983, 4.316, 8.259], [3.925, 7.707, 5.638], [10.785, 10.103, 11.229], [4.196, 5.889, 1.95], [2.63, 6.154, 8.702], [8.352, 1.53, 9.974], [6.537, 3.941, 0.88], [2.935, 9.138, 2.395], [9.888, 10.072, 8.067], [3.34, 11.125, 7.269], [9.925, 10.817, 3.89], [7.618, 1.022, 6.075], [7.668, 9.492, 0.813], [5.813, 3.688, 8.785], [3.328, 2.473, 11.003], [2.891, 2.794, 5.673], [5.755, 11.028, 3.192], [0.482, 7.311, 4.457], [0.891, 5.969, 1.047], [0.281, 3.344, 3.605], [8.815, 4.217, 5.066], [4.906, 11.049, 10.491]], "Zn": [[0.753, 1.272, 8.88], [9.29, 5.807, 2.541], [8.784, 2.129, 1.942]]}}, "structure_relaxed_by_dft": {"cubic_cell_side_angstrom": 11.553, "positions_angstrom": {"Al": [[3.262, 8.587, 11.083], [2.964, 1.219, 2.605], [5.841, 6.604, 10.418], [8.814, 6.914, 11.299], [0.564, 1.738, 0.784], [10.478, 4.19, 11.501], [1.562, 11.045, 4.588], [5.476, 8.774, 8.679], [5.838, 4.956, 5.675], [5.86, 2.782, 3.651]], "O": [[2.204, 7.303, 10.358], [4.779, 8.105, 10.173], [4.091, 1.216, 9.781], [1.475, 1.91, 10.782], [10.129, 3.727, 9.852], [8.753, 11.207, 5.313], [3.343, 10.217, 10.31], [4.316, 5.889, 5.873], [2.004, 4.024, 4.386], [9.756, 1.178, 3.153], [3.89, 7.796, 1.151], [6.927, 0.022, 1.732], [6.773, 7.588, 8.868], [10.392, 7.342, 3.558], [4.478, 5.772, 9.151], [9.29, 10.875, 0.749], [5.34, 8.071, 4.253], [1.711, 7.001, 3.181], [9.098, 2.456, 5.589], [1.674, 2.312, 2.032], [2.743, 7.486, 7.58], [6.886, 3.997, 4.582], [2.382, 1.41, 4.504], [11.028, 4.423, 5.13], [9.317, 4.035, 3.184], [0.14, 4.978, 2.46], [10.692, 2.734, 0.89], [6.771, 1.304, 4.478], [8.794, 0.069, 8.007], [11.503, 0.174, 4.852], [7.514, 6.497, 3.05], [7.062, 0.428, 10.555], [2.326, 11.115, 2.955], [6.352, 4.301, 7.209], [7.042, 2.611, 2.249], [2.059, 9.317, 0.82], [0.157, 0.062, 0.962], [4.603, 10.272, 1.859], [3.569, 1.096, 0.839], [4.723, 1.312, 3.123], [0.748, 9.353, 4.204], [11.113, 11.411, 9.813], [8.218, 2.838, 11.548], [5.051, 4.025, 2.267], [4.612, 3.382, 4.97], [9.435, 9.583, 9.927], [6.804, 5.065, 9.85], [5.009, 5.637, 0.232], [9.313, 8.297, 0.766], [2.771, 10.429, 5.728], [9.555, 5.553, 0.602], [5.642, 10.494, 8.945], [2.701, 5.187, 1.345], [0.038, 2.598, 7.837], [4.157, 1.247, 6.568], [8.939, 8.649, 7.412], [0.58, 4.883, 11.336], [5.535, 2.821, 11.304], [9.369, 6.771, 9.609], [7.424, 2.547, 8.797], [6.905, 6.444, 5.718], [9.432, 4.547, 7.352], [7.56, 9.276, 2.707], [7.13, 7.207, 11.476], [5.088, 8.646, 6.963], [1.656, 0.478, 7.601]], "Te": [[8.343, 6.928, 8.034], [7.274, 7.774, 4.382], [10.999, 4.292, 8.287], [3.968, 7.727, 5.773], [10.932, 10.279, 11.421], [4.37, 5.971, 1.947], [2.661, 6.172, 8.916], [8.424, 1.548, 10.104], [6.612, 3.872, 0.892], [3.037, 9.269, 2.406], [9.995, 10.216, 8.258], [3.313, 11.273, 7.337], [10.058, 11.092, 3.836], [7.8, 1.146, 6.069], [7.805, 9.526, 0.84], [5.884, 3.738, 8.904], [3.389, 2.438, 11.137], [2.986, 2.76, 5.702], [5.835, 11.205, 3.147], [0.448, 7.511, 4.477], [1.037, 6.09, 1.17], [0.328, 3.459, 3.675], [8.941, 4.338, 5.047], [4.991, 11.17, 10.603]], "Zn": [[0.732, 1.282, 9.082], [9.354, 5.977, 2.512], [8.971, 2.32, 1.906]]}}, "run_times": ["melt and quench on the learned potential PET-MAD-S 1.6 (with VASP's single points, to correct its pressure), 6 runs (98 to 103 atoms): 4,804 to 7,958 s each on 4 vCPUs (AMD EPYC, Intel Xeon).", "r²SCAN+rVV10 relaxation in VASP, 6 runs (98 to 103 atoms): 884 to 2,756 s each on 16 vCPUs (AMD EPYC, Intel Xeon).", "r²SCAN response to a field in VASP, 4 runs (98 to 103 atoms): 716 to 1,842 s each on 16 vCPUs (AMD EPYC, Intel Xeon).", "r²SCAN+rVV10 force constants in VASP, 4 runs (98 to 103 atoms): 940 to 1,169 s each on 16 vCPUs (AMD EPYC, Intel Xeon).", "r²SCAN+rVV10 elastic constants in VASP, 6 runs (98 to 103 atoms): 1,829 to 2,573 s each on 16 vCPUs (AMD EPYC, Intel Xeon).", "HSE06 levels in VASP, 4 runs (98 to 103 atoms): 194 to 229 s each on 16 vCPUs (AMD EPYC).", "r²SCAN optical spectrum in VASP, 4 runs (98 to 103 atoms): 561 to 798 s each on 16 vCPUs (AMD EPYC, Intel Xeon)."]}